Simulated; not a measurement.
{"step": "Al(C2H5)(dmap)* → Al(dmap)* + C2H5*", "abbreviations": {"dmap": "1-dimethylamino-2-propoxide, C5H12NO"}, "face": "NiAl(110)", "about": "Part of a network of reactions for the thermal atomic layer deposition of NiAl on itself. The slab was cut from the crystal at rev-vdW-DF2's lattice (a = 2.881 Å), and is 6.2 Å thick, with its lowest 50% of atoms held and Al and Ni outermost. In rev-vdW-DF2 it had the lowest surface energy of 8 endings of 5 low-index faces that aren't polar, each in its smallest cell, at chemical potentials midway between those of the film's equilibria with its two neighbouring solids. In rev-vdW-DF2's tests of this slab with Cl, CO and an adatom, a finer k-mesh than the energies' moved an energy of adsorption by up to 0.02 eV (1.2%), a wider cell (where the site was the same) by 0.01 eV (1.1%), and more held layers by 0.04 eV (2.9%), where the percentages are of those energies' mean size.", "method": "Plane-wave PAW DFT in our DFT code. rev-vdW-DF2 made the structures and vibrations, from starts that learned potentials proposed, and r²SCAN+rVV10, optB88-vdW and RPBE are single points on those structures. optB88-vdW is close kin to rev-vdW-DF2, so their agreement shows little, and RPBE has no dispersion, so it binds large fragments too weakly. A star marks what is adsorbed. Each fragment is alone in its cell on a clean face, where a film that grows is crowded and rough. Energies are electronic, with no zero-point energy unless they say so. The slab is Al56Ni56, with its lowest 56 atoms held, in a cell of 1.64 nm² by 25 Å, with a dipole correction. Its k-mesh is 2×2 shifted for structures and 3×3 for energies, which are extrapolated from a Gaussian smearing of 0.2 eV. Each energy had a search for lower electronic states. rev-vdW-DF2's also tested for a magnet, and the other methods have spin only where it found one. Wavenumbers are with the slab held still, so by the reduced mass the stretch of a bond to one of its atoms is too low, by up to about half where that atom is much the lighter. Reactants and products are each at their lowest found, and apart, from runs that aren't among those timed here. Atoms count as bonded within 1.22 times the sum of their covalent radii plus 0.1 Å, and hollows of different stacking aren't told apart.", "search": "The learned potential PET-MAD began 18 scans and 40 guesses with the bonds half made, and refined the lowest, which it also tried at 24 other places. Another learned potential climbed from 32 copies of the lowest tops. DFT tried 3 of the lowest paths, and a lower one may exist. Moves between sites and conformers are taken to be faster than the step. One calculator jumped between all these structures, which is the likely cause of any warning on its trajectory's energy.", "known_errors": ["Against 15 barriers of small molecules on Ru, Rh, Ir and NiAl, derived from measurements (three are those of functionals that match molecular beams, one of them RPBE), the mean absolute error was 0.41 eV (46% of the mean size) in rev-vdW-DF2, 0.50 (55%) in r²SCAN+rVV10, 0.35 (39%) in optB88-vdW and 0.16 (18%) in RPBE. On average rev-vdW-DF2 put the 7 from the gas 0.56 eV (77%) too low, the 5 splittings on the surface 0.29 eV (31%) too low and the 3 recombinations 0.28 eV (22%) too high. In rev-vdW-DF2, 29 differences between them of over 0.2 eV (0.87 on average) were 58% off, and 86% had the right sign. So rev-vdW-DF2 missed our pass mark (0.2 eV and 25%, with differences under 50% off and 85% right in sign). RPBE met it. Trends between faces are barely tested. No measured case had a halogen, a precursor or a large ligand, or was on Mo or a silicide.", "In all 26 whole reactions that were checked against tabulated enthalpies (of metal halides, carbonyls and RuO₄), all four methods put the way from the gaseous precursor to the film too far uphill, by a mean 1.6 to 1.9 eV a molecule (47% to 57% of the mean size). Their spread doesn't show this error, and how it's shared among the steps is unknown.", "A random 162 steps were searched again on PET-MAD alone, about three times as hard and from another seed. In rev-vdW-DF2 its top was over 0.1 eV lower (about 14% of a typical barrier) in 24, and that much higher in 11. Only 10 of the lower ones were converged saddles that lead to the products, and those were at most 0.5 eV lower.", "As a test of the program alone, VASP made r²SCAN+rVV10 single points on the same structures for 1099 steps of smaller fragments without spin. Its barriers differed from our DFT code's by a mean 0.004 eV (0.6% of their mean size), and by at most 0.03."], "outcome": "The top is a saddle that was converged on DFT's forces, with a negative curvature along its mode. DFT relaxations from its two sides gave the structures before and after it. Those could stop at 0.05 eV/Å, so either may be a shelf and no true minimum.", "top_above_the_reactants_eV": {"rev-vdW-DF2": 1.02, "r²SCAN+rVV10": 1.02, "optB88-vdW": 1.05, "RPBE": 1.19, "range": "0.17 eV, 16% of their mean size (0.03 eV without RPBE)"}, "reaction_energy_eV": {"rev-vdW-DF2": 0.86, "r²SCAN+rVV10": 0.91, "optB88-vdW": 0.9, "RPBE": 0.53, "range": "0.38 eV, 48% of their mean size (0.05 eV without RPBE)", "signs": "agree"}, "rates": {"about": "By transition-state theory, at kT/h over the highest in free energy of the top and the two sides, with no tunnelling, diffusion or count of equivalent paths. Where two fragments meet, a constant is per site, and is to be multiplied by both coverages. The adsorbate's atoms vibrate harmonically on a rigid slab, with imaginary modes and those under 50 cm⁻¹ raised to that, which understates the entropy of what is loosely bound.", "°C": [200, 300, 400], "forward": {"rev-vdW-DF2_zero_point_change_to_the_top_eV": -0.04, "rev-vdW-DF2_prefactor_over_the_top_at_300_°C_per_s": "2.5e+12", "log10_rate_constant_per_s": {"rev-vdW-DF2": [1.9, 3.8, 5.1], "r²SCAN+rVV10": [2.0, 3.8, 5.1], "optB88-vdW": [1.6, 3.5, 4.9], "RPBE": [0.1, 2.3, 3.8], "range": [1.9, 1.5, 1.3], "range_without_RPBE": [0.4, 0.3, 0.2]}}, "backward": {"rev-vdW-DF2_zero_point_change_to_the_top_eV": 0.0, "rev-vdW-DF2_prefactor_over_the_top_at_300_°C_per_s": "1.3e+11", "log10_rate_constant_per_s": {"rev-vdW-DF2": [9.5, 9.8, 9.9], "r²SCAN+rVV10": [10.0, 10.1, 10.3], "optB88-vdW": [9.6, 9.9, 10.0], "RPBE": [4.1, 5.3, 6.2], "range": [5.9, 4.8, 4.1], "range_without_RPBE": [0.5, 0.3, 0.4]}}}, "in_rev-vdW-DF2": {"apart": {"Al(C2H5)(dmap)*": "Al to 2 Al and 1 Ni; O to 1 Al", "Al(dmap)*": "Al to 2 Al and 2 Ni", "C2H5*": "C to 1 Al"}, "along_the_path": {"before": {"eV_against_the_top_on_the_structures_mesh": -0.89, "parting_Al1–C2_Å": 2.0, "bonded": "Al to 1 Al and 1 Ni; O to 1 Al"}, "top": {"eV_against_the_top_on_the_structures_mesh": 0.0, "parting_Al1–C2_Å": 2.68, "bonded": "Al to 2 Al and 1 Ni; C to 1 Al; O to 1 Al"}, "after": {"eV_against_the_top_on_the_structures_mesh": -0.33, "parting_Al1–C2_Å": 3.82, "bonded": "Al to 2 Al and 2 Ni; C to 1 Al; O to 1 Al"}}, "at_the_top": {"bonds_to_the_slab_Å": {"Al1–Ni(s)": [2.2], "Al1–Al(s)": [2.78, 3.01], "C2–Al(s)": [2.11], "O15–Al(s)": [1.99]}, "own_bonds_Å": {"C2–C5": 1.53, "C9–C13": 1.52, "Al1–O15": 1.82, "C13–O15": 1.44, "C13–C16": 1.53, "Al1–N19": 2.06, "C16–N19": 1.5, "N19–C20": 1.49, "N19–C24": 1.49}, "bader_charge_e": 0.16, "bader_charges_e": {"Al1": 1.89, "C2": -0.56, "C5": 0.02, "C9": 0.02, "C13": 0.48, "O15": -1.43, "C16": 0.27, "N19": -1.14, "C20": 0.26, "C24": 0.29}, "work_function_eV": {"clean": 4.87, "with_it": 3.19}, "d_band_centre_of_the_bonded_atoms_when_clean_eV": -1.54, "largest_move_of_a_slab_atom_Å": 0.29, "wavenumbers_cm-1": "100i 53 59 68 85 105 123 145 153 165 197 211 223 234 243 260 270 300 314 379 384 405 431 486 498 544 552 627 807 847 852 905 920 929 963 982 997 1053 1068 1082 1111 1155 1162 1164 1170 1221 1256 1294 1319 1346 1348 1361 1376 1396 1416 1424 1427 1429 1432 1437 1442 1445 1452 1457 2645 2867 2893 2912 2920 2932 2933 2939 2965 2988 2992 3005 3005 3014 3017 3025 3039", "structure_Å": "Al1 0.00 0.00 1.84; C2 -0.81 -2.49 2.38; H3 -1.89 -2.74 2.46; H4 -0.81 -1.51 2.94; C5 0.05 -3.49 3.15; H6 1.12 -3.30 3.00; H7 -0.16 -3.49 4.24; H8 -0.14 -4.51 2.78; C9 3.46 -1.30 3.60; H10 4.13 -1.53 2.76; H11 4.06 -0.91 4.43; H12 2.96 -2.23 3.91; C13 2.44 -0.26 3.16; H14 2.97 0.66 2.84; O15 1.65 -0.73 2.05; C16 1.42 0.05 4.26; H17 1.88 0.60 5.10; H18 1.00 -0.90 4.63; N19 0.28 0.85 3.70; C20 0.69 2.28 3.52; H21 1.54 2.34 2.83; H22 -0.14 2.85 3.09; H23 0.97 2.70 4.50; C24 -0.91 0.80 4.58; H25 -0.67 1.25 5.56; H26 -1.22 -0.24 4.73; H27 -1.73 1.36 4.12; Al(s) 1.95 -0.92 0.10; Al(s) -0.55 -2.51 0.28; Ni(s) -0.61 0.03 -0.27"}}, "notes": ["Whatever has over nine atoms other than H is in a wider cell than the rest. Each energy is taken against its own cell's clean slab."], "run_times": ["a search for a fragment's poses with the learned potential PET-MAD (139 atoms): 986 s on 16 vCPUs (AMD EPYC).", "a search for a step's saddles with the learned potential PET-MAD (139 atoms): 2,512 s on 16 vCPUs (AMD EPYC).", "rev-vdW-DF2 search for a saddle and its ends in our DFT code, with the learned potential PET-MAD choosing the steps (139 atoms): 1,485 s on 16 vCPUs (AMD EPYC).", "rev-vdW-DF2 relaxation of a slab in our DFT code (112 atoms): 39 s on 16 vCPUs (AMD EPYC).", "rev-vdW-DF2 single point on a slab in our DFT code, with a search for lower electronic states, 3 runs (112 to 139 atoms): 30 to 535 s each on 16 vCPUs (AMD EPYC, Intel Xeon).", "r²SCAN+rVV10 single point on a slab in our DFT code, with a search for lower electronic states, 2 runs (112 to 139 atoms): 181 to 262 s each on 16 vCPUs (AMD EPYC).", "optB88-vdW single point on a slab in our DFT code, with a search for lower electronic states, 2 runs (112 to 139 atoms): 49 to 91 s each on 16 vCPUs (AMD EPYC).", "RPBE single point on a slab in our DFT code, with a search for lower electronic states, 2 runs (112 to 139 atoms): 39 to 70 s each on 16 vCPUs (AMD EPYC).", "searches for saddles and their ends with a learned potential, and not DFT (139 atoms): 23 s on one shared H100.", "rev-vdW-DF2 force constants of an adsorbate by finite differences in our DFT code, 5 runs (139 atoms): 817 to 2,505 s each on 16 vCPUs (AMD EPYC, Intel Xeon)."]}